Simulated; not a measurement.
{"formula": "C13H10ClNO2", "space_group": "P1", "property": "orbital make-up of the electronic states", "method": {"name": "r²SCAN+rVV10, with Löwdin's projections of the states", "program": "our DFT code", "known_error": "In our tests on 61 crystals, our DFT code and VASP agreed within 0.05 eV on a centre and 1 point on a share nine times in ten, but another choice of orbitals often changes a share by 10 to 60% of itself, and typically moves a centre by 0.1 eV, or by 0.3 for an early metal's d and 0.7 for a metal's p."}, "notes": ["Our DFT code projects the states on free atoms' orbitals, made orthogonal by Löwdin's method, and our own script averages over energy, so counts and shares are approximate.", "A shell's centre is the mean energy of the middle 80% of its filled states, over all its element's atoms, and its marks are the means around their 10% and 90% points. Its count includes its share of the bonds, so a formally empty shell has one too.", "Energies are from the valence-band top, and states are counted down to −12 eV. A shell may have gaps between its marks, so its centre is a mean and needn't be a level. Weight in a distant band can pull a mark far out, and the centre too.", "The shares of the highest filled and the lowest empty state are means over any states that are degenerate with them. Those within 0.3 eV can differ, since a flatter band nearby can outweigh that state.", "The rest of the states lies in shells that aren't named, such as most elements' outer s, or in no orbital, as between the atoms.", "The remaining notes are on the crystal's structure and ground state.", "In a crystal of molecules, the gap in r²SCAN+rVV10 was typically 35 to 45% narrower than by G₀W₀ in our tests."], "caution": "Some of these results are doubtful; see the notes after them.", "values": {"filled_shells": {"C 2p": {"electrons_per_atom": 2.7, "centre_eV": -5.35, "lower_mark_eV": -9.6, "upper_mark_eV": -1.7}, "H 1s": {"electrons_per_atom": 0.7, "centre_eV": -5.81, "lower_mark_eV": -10.1, "upper_mark_eV": -2.5}, "O 2p": {"electrons_per_atom": 4.6, "centre_eV": -3.54, "lower_mark_eV": -6.8, "upper_mark_eV": -0.6}, "N 2p": {"electrons_per_atom": 3.3, "centre_eV": -5.64, "lower_mark_eV": -10.6, "upper_mark_eV": -0.6}, "Cl 3p": {"electrons_per_atom": 5.1, "centre_eV": -3.45, "lower_mark_eV": -6.8, "upper_mark_eV": -1.8}}, "shares_within_0.3_eV_of_the_valence_band_top_percent": {"C 2p": 54, "N 2p": 18, "O 2p": 14, "Cl 3p": 7, "H 1s": 6, "the rest": 2}, "shares_within_0.3_eV_of_the_conduction_band_bottom_percent": {"C 2p": 80, "O 2p": 15, "H 1s": 1, "N 2p": 1, "the rest": 3}, "shares_of_the_highest_filled_state_percent": {"C 2p": 57, "N 2p": 19, "O 2p": 10, "Cl 3p": 9, "H 1s": 4, "the rest": 1}, "shares_of_the_lowest_empty_state_percent": {"C 2p": 80, "O 2p": 16, "H 1s": 1, "N 2p": 1, "the rest": 3}}, "structure": {"cell": {"a": 6.821, "b": 8.121, "c": 9.948, "alpha": 104.42, "beta": 103.35, "gamma": 91.38}, "sites": [["C", "1a", 0, 0, 0], ["C", "1a", 0.0019, 0.5083, 0.1424], ["C", "1a", 0.0305, 0.8684, 0.0864], ["C", "1a", 0.2783, 0.1168, 0.5781], ["C", "1a", 0.2858, 0.3272, 0.4224], ["C", "1a", 0.3143, 0.2929, 0.5621], ["C", "1a", 0.3467, 0.9681, 0.4766], ["C", "1a", 0.3639, 0.4263, 0.6798], ["C", "1a", 0.3763, 0.8353, 0.5621], ["C", "1a", 0.3984, 0.4041, 0.822], ["C", "1a", 0.4135, 0.2379, 0.8425], ["C", "1a", 0.4285, 0.5457, 0.9401], ["C", "1a", 0.4363, 0.9373, 0.7165], ["C", "1a", 0.4573, 0.2182, 0.9816], ["C", "1a", 0.4765, 0.5229, 0.0768], ["C", "1a", 0.4875, 0.3603, 0.0981], ["C", "1a", 0.8087, 0.3031, 0.4879], ["C", "1a", 0.8231, 0.4648, 0.4658], ["C", "1a", 0.8342, 0.2822, 0.6245], ["C", "1a", 0.8605, 0.6086, 0.5813], ["C", "1a", 0.8759, 0.4254, 0.7419], ["C", "1a", 0.8861, 0.5913, 0.7204], ["C", "1a", 0.9027, 0.7124, 0.9812], ["C", "1a", 0.9232, 0.4052, 0.885], ["C", "1a", 0.9472, 0.5393, 0.0013], ["C", "1a", 0.9753, 0.8977, 0.8473], ["H", "1a", 0.0199, 0.3726, 0.1415], ["H", "1a", 0.122, 0.101, 0.0316], ["H", "1a", 0.1165, 0.091, 0.5698], ["H", "1a", 0.1894, 0.8427, 0.1125], ["H", "1a", 0.236, 0.9245, 0.3748], ["H", "1a", 0.2333, 0.7596, 0.5455], ["H", "1a", 0.3084, 0.4642, 0.4265], ["H", "1a", 0.3833, 0.5553, 0.6694], ["H", "1a", 0.4179, 0.672, 0.9223], ["H", "1a", 0.4687, 0.0923, 0.9987], ["H", "1a", 0.4893, 0.007, 0.4566], ["H", "1a", 0.4896, 0.7473, 0.5387], ["H", "1a", 0.5166, 0.3426, 0.2049], ["H", "1a", 0.7432, 0.7293, 0.9804], ["H", "1a", 0.8104, 0.481, 0.3597], ["H", "1a", 0.8294, 0.1565, 0.6433], ["H", "1a", 0.873, 0.7337, 0.5633], ["H", "1a", 0.8579, 0.059, 0.0056], ["H", "1a", 0.9464, 0.2775, 0.8976], ["H", "1a", 0.9818, 0.905, 0.1853], ["O", "1a", 0.028, 0.6177, 0.2558], ["O", "1a", 0.2399, 0.2194, 0.3077], ["O", "1a", 0.5114, 0.8836, 0.8198], ["O", "1a", 0.9893, 0.9533, 0.746], ["N", "1a", 0.3899, 0.1024, 0.721], ["N", "1a", 0.9311, 0.7289, 0.8415], ["Cl", "1a", 0.5273, 0.7002, 0.2231], ["Cl", "1a", 0.7665, 0.1244, 0.3427]], "relaxed_in": "r²SCAN+rVV10", "starting_structure": "a measured one from the Crystallography Open Database"}, "ground_state": {"method": "r²SCAN+rVV10", "program": "our DFT code", "energy_above_hull_meV_per_atom": 260, "magnetic_order": "none"}, "notes_on_the_results": {"notes": ["What a shell has below the lowest energy that is counted, as in the 2s bands of N, O and F, is left out, so its count can be short. That limit may run through a band here, so the marks and centres of H 1s and N 2p may depend on it."]}, "run_times": {"this_property": ["Our DFT code, r²SCAN+rVV10 single point with density of states (54 atoms, 48 k-points, 378-point k-mesh for the density of states): 7.6 min on 16 vCPUs (Intel Xeon)."]}}